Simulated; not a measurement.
{"formula": "TlFeNpO6", "space_group": "P-31c", "property": "relaxed structure and formation energy", "method": {"name": "r²SCAN", "program": "dft", "known_error": "On compounds of Pa to Cm in our tests, with or without rVV10, it missed over 50 measured formation enthalpies by 0.07 to 0.08 eV per atom and 147 volumes by 2.2% on average."}, "notes": ["A learned potential took the relaxation's first steps, and DFT finished it. No distortion of lower symmetry was looked for, except any that an order of spins or orbitals brings, so the crystal may be unstable against one.", "The values with spin–orbit coupling rest on a further run, with no atom moved and the spins started along c. All the others leave it out. With Pa to Cm we haven't tested the coupling's effect on the formation energy against measurement, and it can differ much between functionals and between programs.", "The hull is built from a list of measured and predicted phases of these elements, in the same method. Most of those were relaxed by a learned potential and then loosely by DFT, which in a few left the potential's cell as it was.", "In our tests the cohesive energies of 22 transition metals missed by 0.4 eV per atom on average, and a compound carries its elements' errors in proportion.", "In our tests the cohesive energies of Th to Cm missed by up to 1 eV per atom.", "Without spin–orbit coupling, which lowers free atoms of Tl, Pb, Bi and Po, the cohesive energy is too high.", "Our list of phases has no other structure of this formula, so none was compared.", "A partly filled 5f shell has several states in r²SCAN, and a calculation can end in one that is up to 0.1 eV per atom above the lowest, with another gap and another ranking of the magnetic orders.", "The moments on neptunium are the spins alone, without the orbital moment, which opposes the spin and is usually as large or larger. The real moments on neptunium, and their order, may be quite different, or they may vanish.", "Neptunium has no stable isotope, so this crystal is radioactive.", "Its gap is called direct or indirect in the zone of the magnetic cell, which is twice as large as the crystal's primitive cell and folds its bands. r²SCAN puts the filled 5f levels of neptunium too high and the empty ones too low, so the real gap may be much wider than r²SCAN's, as it was by 1.5 to 2 eV in our tests of three dioxides.", "With spin–orbit coupling a gap in r²SCAN is usually too narrow, so it needn't be nearer the real one than the gap without.", "r²SCAN can choose the wrong magnetic order, or give one to a crystal that really has none."], "caution": "Some of these results are doubtful; see the notes after them.", "values": {"formation_energy_eV_per_atom": -1.953, "energy_above_hull_meV_per_atom": 54, "cohesive_energy_eV_per_atom": 5.08, "band_gap_eV": 1.09, "gap_is_direct": false, "least_direct_gap_eV": 1.15, "density_g_per_cm3": 8.4, "volume_Å3_per_atom": 13.04, "magnetic_order": "antiferromagnetic", "kind_of_order_is_decided_in_this_method": true, "net_moment_μB_per_formula_unit": 0.0, "formation_energy_with_spin_orbit_eV_per_atom": -1.973, "band_gap_with_spin_orbit_eV": 0.97, "dimensions_of_bonding": 3, "is_polar": false, "nearest_neighbours_Å": {"Fe–O": 2.02, "Np–O": 2.06, "Tl–O": 2.29}, "neighbours": {"Tl": "6 O at 2.29 Å [TlO₆ octahedron]", "Fe": "6 O at 2.02 Å [FeO₆ octahedron, angles 83 to 94°]", "Np": "6 O at 2.06 Å [NpO₆ octahedron, angles 81 to 95°]", "O": "1 Fe at 2.02 Å, 1 Np at 2.06 Å and 1 Tl at 2.29 Å"}, "shortest_distances_of_other_pairs_Å": {"Fe–Np": 3.09, "Tl–Fe": 3.89, "Tl–Np": 3.89}, "lowest_mixture_of_other_formulas": [{"formula": "NpO3", "space_group": "I4/mcm", "share_of_atoms": 0.444, "formation_energy_eV_per_atom": -2.971, "structure_is_by_analogy": true}, {"formula": "Fe2O3", "space_group": "R-3c", "share_of_atoms": 0.278, "formation_energy_eV_per_atom": -1.688, "structure_is_from": "the Materials Project"}, {"formula": "Tl2O3", "space_group": "Ia-3", "share_of_atoms": 0.278, "formation_energy_eV_per_atom": -0.783, "structure_is_from": "the Materials Project"}], "energy_above_that_mixture_meV_per_atom": 54}, "structure": {"cell": {"a": 5.346, "c": 9.481}, "sites": [["Tl", "2b", 0, 0, 0], ["Fe", "2c", "1/3", "2/3", 0.25], ["Np", "2d", "2/3", "1/3", 0.25], ["O", "12i", 0.0063, 0.3565, 0.1362]], "relaxed_in": "r²SCAN", "before_relaxation": {"source": "a calculated one from the Alexandria database", "space_group": "P-31c", "cell": {"a": 5.408, "c": 9.637}, "sites": [["Tl", "2b", 0, 0, 0], ["Fe", "2c", "1/3", "2/3", 0.25], ["Np", "2d", "2/3", "1/3", 0.25], ["O", "12i", 0.0036, 0.3564, 0.1371]]}}, "notes_on_the_results": {"notes": ["Through its 6 O, Tl shares corners with 6 Fe and 6 Np. Through its 6 O, Fe shares edges with 3 Np, and corners with 6 Tl. Through its 6 O, Np shares edges with 3 Fe, and corners with 6 Tl.", "The formation energy is relative to hcp Tl, ferromagnetic bcc Fe, α-Np and O₂ molecules.", "In its magnetic order, a distortion strains the crystal by up to 0.8% and shifts atoms by up to 0.05 Å, which is averaged out in the structure that is given. Before that averaging, Np has 6 O (2 at 2.04, 2 at 2.05 and 2 at 2.09 Å); Fe has 6 O (2 at 2.00, 2 at 2.02 and 2 at 2.03 Å).", "Its band edges weren't searched for again with spin–orbit coupling, so its gap with that may be too wide."]}, "run_times": {"relaxation_and_ground_state": ["The learned potential PET-OMat, first guess at the structure, which DFT may not use (18 atoms): 8 s on 4 vCPUs (Intel Xeon).", "r²SCAN single point, 7 runs (18 atoms): from 10 s (48 k-points, light settings) to 2.2 min (48 k-points, spin-polarised, light settings) on 4 vCPUs (Intel Xeon), summing to 5.9 min.", "r²SCAN single point, 13 runs (spin-polarised): from 14 s (18 atoms, 196 k-points) to 79 s (36 atoms, 96 k-points) on 16 vCPUs (Intel Xeon), summing to 6.8 min.", "r²SCAN relaxation, 2 runs (spin-polarised): 49 s (18 atoms, 75 k-points, 6 steps) and 2.9 min (36 atoms, 24 k-points, 11 steps) on 16 vCPUs (Intel Xeon).", "r²SCAN single point with band energies, 4 runs (36 atoms, spin-polarised): from 57 s (16 k-points, bands at 12 k-points) to 3.1 min (96 k-points, bands at 27 k-points) on 16 vCPUs (Intel Xeon), summing to 7.7 min.", "r²SCAN+SOC single point with band energies (36 atoms, 16 k-points, bands at 12 k-points): 9.0 min on 16 vCPUs (Intel Xeon).", "Together these used 7.6 vCPU-hours."]}}